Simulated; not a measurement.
{"formula": "Y2ScFe9", "space_group": "R-3m", "property": "magnetic ground state among collinear orders", "method": {"name": "r²SCAN", "program": "dft", "known_error": "On metals of V to Ni other than oxides and halides in our tests, it told rightly whether a magnet has a net moment or is an antiferromagnet in 82 of 96, made strong magnets' net moments 14% too large on average, and gave moments to 13 of 22 that have no magnetic order. Its competing phases and elements may have used any of our builds. Put on one zero, their energies agreed within 0.13 meV per atom in nine of ten, but about one magnetic run in fifty ended in another state."}, "notes": ["The moments are spins alone, and a site's is that within a sphere whose radius is about 0.4 of its atom's shortest bond.", "A label such as Fe1 counts that element's sites, in the structure's order.", "Moments that are too large can reverse the polarisation's sign, as they do in iron.", "r²SCAN puts the magnetic metals Cr, Fe and Co too low in energy beside many of their compounds, so one that has been made can seem unstable, most of all where that element is among its competing phases.", "In our tests r²SCAN made most magnetic metals' net moments too large, a few by over half. A weak moment can be several times too large, and even a large one may not be real."], "caution": "Some of these results are doubtful; see the notes after them.", "values": {"magnetic_order": "ferrimagnetic", "kind_of_order_is_decided_in_this_method": true, "net_moment_μB_per_formula_unit": 19.36, "magnetisation_T": 1.23, "site_moments_μB": {"Y": -0.5, "Sc": -0.61, "Fe1": 2.55, "Fe2": 2.68, "Fe3": 2.66}, "spin_polarisation_at_fermi_level_percent": -45, "list_of_orders": [{"order": "parallel spins on Fe1, Fe2 and Fe3 with Y and Sc opposed", "energy_meV_per_magnetic_atom": 0}, {"order": "spins opposed in none of the Fe2–Fe3 pairs at 2.43 Å, none at 2.44 Å and all of the Fe1–Fe3 pairs at 2.57 Å", "energy_meV_per_magnetic_atom": 98}, {"order": "spins opposed in none of the Fe2–Fe3 pairs at 2.43 Å, all at 2.44 Å and none of the Fe1–Fe3 pairs at 2.57 Å", "energy_meV_per_magnetic_atom": 123}, {"order": "spins opposed in all of the Fe2–Fe3 pairs at 2.43 Å, none at 2.44 Å and none of the Fe1–Fe3 pairs at 2.57 Å", "energy_meV_per_magnetic_atom": 128}]}, "structure": {"cell": {"a": 5.119, "c": 24.295}, "sites": [["Y", "6c", 0, 0, 0.1412], ["Sc", "3a", 0, 0, 0], ["Fe", "3b", 0, 0, 0.5], ["Fe", "6c", 0, 0, 0.3326], ["Fe", "18h", 0.1676, 0.8324, 0.2537]], "relaxed_in": "r²SCAN", "starting_structure": "a calculated one from the Alexandria database"}, "ground_state": {"method": "r²SCAN", "program": "dft", "energy_above_hull_meV_per_atom": 70}, "notes_on_the_results": {"notes": ["By their coarse meshes of k-points, the list's energies can be several meV off.", "The polarisation is averaged over about 0.1 eV, and is negative since it favours the minority spin.", "This is the lowest state found from 15 collinear starts. The list's distances and energies, per Fe, are from rougher runs with fewer k-points, on the structure relaxed from parallel spins. The list leaves out further states, from +171 up."]}}